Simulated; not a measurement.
{"formula": "SmCoC2", "space_group": "Cc", "property": "magnetic ground state among collinear orders", "method": {"name": "r²SCAN", "program": "our DFT code", "known_error": "On metals of V to Ni other than oxides and halides in our tests, it told rightly whether a magnet has a net moment or is an antiferromagnet in 82 of 96, made strong magnets' net moments 14% too large on average, and gave moments to 13 of 22 that have no magnetic order. Its competing phases and elements may have used any of our builds. Put on one zero, their energies agreed within 0.13 meV per atom in nine of ten, but about one magnetic run in fifty ended in another state."}, "notes": ["The moments are spins alone, and a site's is that within a sphere whose radius is about 0.4 of its atom's shortest bond.", "Sm is calculated as trivalent, with its 4f electrons held in the core, so their moment and levels are left out. Its PAW file is pslibrary's, regenerated with an added f projector that was set by agreement with VASP.", "Plain r²SCAN's moments in the antiferromagnetic metals that we tested were about right where the measured ones are large, but 1 to 2 μB too high where those are about 2 μB or less. Plain r²SCAN also gives moments, small or large, to many metals that have no magnetic order."], "caution": "Some of these results are doubtful; see the notes after them.", "structure": {"cell": {"a": 5.275, "b": 5.281, "c": 7.324, "beta": 101.41}, "sites": [["Sm", "4a", 0, 0.0711, 0], ["Co", "4a", 0.0564, 0.4301, 0.6952], ["C", "4a", 0.3281, 0.1816, 0.7736], ["C", "4a", 0.4828, 0.0752, 0.9281]], "relaxed_in": "r²SCAN", "starting_structure": "a calculated one from the Materials Project"}, "values": {"magnetic_order_without_4f_moments": "antiferromagnetic", "kind_of_order_is_decided_in_this_method": false, "net_moment_without_4f_moments_μB_per_formula_unit": 0.0, "site_moments_without_4f_moments_μB": {"Co": [0.3, -0.3]}, "list_of_orders": [{"order": "the ground state's order (spins opposed in half of the bridged Co–Co pairs at 3.73 Å)", "energy_meV_per_magnetic_atom": -1.9}, {"order": "no moments", "energy_meV_per_magnetic_atom": 0}]}, "ground_state": {"method": "r²SCAN", "program": "our DFT code", "energy_above_hull_meV_per_atom": 0}, "notes_on_the_results": {"notes": ["By their coarse meshes of k-points, the list's energies can be several meV off.", "The magnetic order is undecided, since the lowest states are too close to rank with confidence. The values are for one of them. Spins are opposed in 2/3 of the Co–Co pairs at 3.73 Å and in all at 4.49 Å. The spins form alternating (100) layers, 2.6 Å apart. Only some starts reach its moments, and DFT often gives such a metal moments that the real one lacks, so this one's may not be real. In the real crystal, ordered 4f spins can induce such weak moments, and set their order.", "This is the lowest state found from ten collinear starts. The list's distances and energies, per Co, are from rougher runs with fewer k-points, on the structure relaxed from parallel spins. With the two compared states relaxed and with the full k-points, this state lies 2.9 meV per Co below the state without moments."]}}